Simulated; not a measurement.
{"formula": "Ca2MgZnBi4", "space_group": "I-4m2", "property": "optical response and colour of a metal", "method": {"name": "r²SCAN+rVV10", "program": "dft", "known_error": "In our tests on 21 metals, its reflectance near 633 nm missed the measured one by 4 percentage points in the median, but by 19 to 28 in copper, TiN and AuAl₂, and in an earlier test by 38 in VN."}, "notes": ["The spectrum is that of independent particles, without local fields or spin–orbit coupling. The free electrons' damping isn't calculated, but taken as 0.1 eV. The transitions between bands are smeared by 0.1 eV, and their lifetimes, which would smooth peaks and dips, are left out.", "A reflectance is a flat surface's at normal incidence, and the colour is that of its mirror reflection in daylight. They and ε are means over polarisations. The film is free-standing and has that mean ε, and the sunlight is AM1.5G. The sphere is far smaller than the wavelength, and a value for a range is a mean over photon energy. The dip is the lowest clear local minimum from 390 to 750 nm, and its place is only rough.", "The lowest plasmon is taken as the first energy at which ε₁ rises through zero with an ε₂ under 2, or under 5 if that zero is sharp. The strongest peak of energy loss can lie far higher. Over 8 eV ε₁ often grazes zero, so the plasmon can be many eV wide, and another zero could have counted. Its energy hasn't been tested against measurement."], "structure": {"cell": {"a": 4.482, "c": 22.491}, "sites": [["Ca", "4e", 0, 0, 0.1128], ["Mg", "2c", 0, 0.5, 0.25], ["Zn", "2d", 0, 0.5, 0.75], ["Bi", "4e", 0, 0, 0.3329], ["Bi", "4f", 0, 0.5, 0.5011]], "relaxed_in": "r²SCAN+rVV10", "starting_structure": "a calculated one from the Open Quantum Materials Database"}, "values": {"unscreened_plasma_energy_of_free_electrons_eV": 4.3, "least_unscreened_plasma_energy_over_polarisations_eV": 0.73, "polarisation_of_plasmon_and_onset": "across c", "lowest_plasmon_eV": 13.18, "interband_onset_eV": null, "reflectance_percent": {"450 nm": 57, "550 nm": 43, "633 nm": 36, "650 nm": 35}, "permittivity_at_633_nm": {"ε1": 13, "ε2": 8.9}, "dip_in_reflectance": {"wavelength_nm": 720, "reflectance_percent": 32}, "interband_ε2": {"0.5 eV": 11, "0.75 eV": 7.9, "1 eV": 6.4, "1.25 eV": 4.4, "1.5 eV": 5.3, "2 eV": 9.6, "3 eV": 22, "5 eV": 6.5}, "colour_CIELAB": {"L*": 71, "a*": 0, "b*": -14, "C*": 14}, "sunlight_absorbed_by_an_opaque_piece_percent": 48, "daylight_through_a_10_nm_film_percent": 29, "width_of_hyperbolic_range_eV": 1.08, "absorption_of_a_small_sphere_in_water_um2_per_um3": {"400 to 700 nm": 8.7, "700 to 1350 nm": 9.6}, "mean_interband_ε2_from_800_to_2500_nm": 6.6}, "ground_state": {"method": "r²SCAN+rVV10", "program": "dft", "energy_above_hull_meV_per_atom": 35, "magnetic_order": "none"}, "notes_on_the_results": {"notes": ["The free electrons' plasma energy is 4.30 eV (5.2 across c and 0.7 along c). The plasmon is given for light polarised across c, where the crystal conducts best. That polarisation's ε₁ first rises through zero at 1.61 eV, but with an ε₂ of 5.4 that is too damped to count as a plasmon. The lowest zero that is sharp, or has little loss, is the plasmon at 13.18 eV.", "Up to 8 eV, the mean ε₂ of the transitions between bands has a local peak of 29 at 2.8 eV. For light polarised across c, the ε₂ of the transitions between bands is already over 1 at 0.3 eV, the lowest energy that is looked at, so no onset is given. A clear window, in which it stays under 1 just above the plasmon, is looked for only where the plasmon lies under 5 eV.", "At 633 nm, by axis, ε is 7.7 + 7.0i across c and 24 + 13i along c. Depending on the polarisation, it reflects 31% across c and 47% along c, a contrast of 16 points.", "Between 0.5 and 5 eV, a small sphere of it in water absorbs with its most prominent peak at 1.46 eV, where its cross-section for each volume is 18 μm² per μm³ and ε is −3.3 + 5.8i for the polarisation that absorbs most. By 5 eV that cross-section has risen further, to 74. The sphere's plasmon needs ε₁ near −3.5 and a small ε₂.", "From 0.3 eV, the lowest energy that is looked at, to 1.38 eV the crystal is hyperbolic: ε₁ is negative for one polarisation and positive for another, and in both larger in size than ε₂. The loss matters least at 0.56 eV, where ε is −98 + 28i across c and 17 + 2.5i along c. Its upper end is set by the negative ε₁, and just beyond it ε is −5.3 + 5.5i across c."]}, "run_times": {"this_property": ["r²SCAN+rVV10 single point with independent-particle optics (8 atoms, 256 k-points, 128-point k-mesh for the optics, 124 bands, k·p interpolation between the k-points): 93 s on 4 vCPUs (AMD EPYC)."]}}